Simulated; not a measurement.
{"formula": "ZrTi2N4", "space_group": "Cmcm", "property": "shifts of the vibrations at Γ with pressure", "method": {"name": "harmonic modes at Γ, from force constants by perturbation theory in r²SCAN, in cells with 2% less and more volume, with the shape and atoms relaxed", "program": "The DFT code, with our own scripts for the modes and their slopes", "known_error": "In our only test on a metal, Sb, the slope was nearly twice the measured one, while in 14 insulators without moments, half of 62 measured slopes, all under 10 cm⁻¹ per GPa, were met within 0.4."}, "notes": ["A Grüneisen parameter is −d ln ν/d ln V, and a slope is that times the frequency over the bulk modulus, both at zero pressure and 0 K.", "In our tests, two codes' Grüneisen parameters differed by up to 0.15 for lines above 170 cm⁻¹, and mostly by up to 0.4 for those from 90 to 150, and none under 90 was compared. For a line near 90 cm⁻¹ that pressure softens fast, they were −5.9 and −4.4.", "In our tests on 20 non-magnetic metals in r²SCAN, 1.5 times the k-points along each axis changed the highest line's Grüneisen parameter by 3% or less in 18, and by 10 and 14% in the other two.", "The k-points can move a metal's low modes far: in our tests a denser mesh raised one by half in one metal, and made a large imaginary one real in another.", "Wavevectors q are in the reciprocal axes of the conventional cell. After ≡ comes the shortest equivalent one."], "caution": "Some of these results are doubtful; see the notes after them.", "structure": {"cell": {"a": 2.979, "b": 9.775, "c": 9.973}, "sites": [["Zr", "4c", 0, 0.1143, 0.25], ["Ti", "8f", 0, 0.3679, 0.0696], ["N", "4a", 0, 0, 0], ["N", "4c", 0, 0.4573, 0.25], ["N", "8f", 0, 0.2681, 0.6177]], "relaxed_in": "r²SCAN", "starting_structure": "a calculated one from the Alexandria database"}, "values": {"highest_mode_slope_cm-1_per_GPa": 3.6, "highest_mode_gruneisen_parameter": 1.31, "least_gruneisen_parameter_of_modes_from_50_cm-1": 0.6, "modes": [{"frequency_cm-1": 60, "symmetry": "Au", "allowed_in": "neither Raman nor infrared", "gruneisen_parameter": 23.5, "slope_cm-1_per_GPa": 5.4, "kinetic_energy_and_motion": "Ti 100%"}, {"frequency_cm-1": 82, "symmetry": "B2g", "allowed_in": "Raman", "gruneisen_parameter": 18.4, "slope_cm-1_per_GPa": 5.7, "kinetic_energy_and_motion": "Ti 100%"}, {"frequency_cm-1": 92, "symmetry": "B1u", "allowed_in": "infrared", "gruneisen_parameter": 7.4, "slope_cm-1_per_GPa": 2.6, "kinetic_energy_and_motion": "Ti 59%, N 21%, Zr 20%"}, {"frequency_cm-1": 96, "symmetry": "B1g", "allowed_in": "Raman", "gruneisen_parameter": 13.8, "slope_cm-1_per_GPa": 5.1, "kinetic_energy_and_motion": "Ti 99%"}, {"frequency_cm-1": 97, "symmetry": "B3u", "allowed_in": "infrared", "gruneisen_parameter": 14.4, "slope_cm-1_per_GPa": 5.3, "kinetic_energy_and_motion": "Ti 59%, Zr 35%"}, {"frequency_cm-1": 135, "symmetry": "B1g", "allowed_in": "Raman", "gruneisen_parameter": 2.7, "slope_cm-1_per_GPa": 1.4, "kinetic_energy_and_motion": "Zr 95%"}, {"frequency_cm-1": 164, "symmetry": "Ag", "allowed_in": "Raman", "gruneisen_parameter": 2.0, "slope_cm-1_per_GPa": 1.2, "kinetic_energy_and_motion": "Zr 80%"}, {"frequency_cm-1": 192, "symmetry": "B3g", "allowed_in": "Raman", "gruneisen_parameter": 2.06, "slope_cm-1_per_GPa": 1.5, "kinetic_energy_and_motion": "Zr 95%"}, {"frequency_cm-1": 220, "symmetry": "B2u", "allowed_in": "infrared", "gruneisen_parameter": 2.56, "slope_cm-1_per_GPa": 2.1, "kinetic_energy_and_motion": "Ti 43%, N 38%, Zr 19%"}, {"frequency_cm-1": 246, "symmetry": "B3g", "allowed_in": "Raman", "gruneisen_parameter": 2.58, "slope_cm-1_per_GPa": 2.4, "kinetic_energy_and_motion": "Ti 94%"}, {"frequency_cm-1": 247, "symmetry": "B1u", "allowed_in": "infrared", "gruneisen_parameter": 2.26, "slope_cm-1_per_GPa": 2.1, "kinetic_energy_and_motion": "Ti 41%, N 37%, Zr 22%"}, {"frequency_cm-1": 270, "symmetry": "Au", "allowed_in": "neither Raman nor infrared", "gruneisen_parameter": 5.58, "slope_cm-1_per_GPa": 5.7, "kinetic_energy_and_motion": "N 100%; stretches Ti–N"}, {"frequency_cm-1": 273, "symmetry": "B3u", "allowed_in": "infrared", "gruneisen_parameter": 5.47, "slope_cm-1_per_GPa": 5.7, "kinetic_energy_and_motion": "N 72%, Zr 26%; stretches Ti–N and Zr–N"}, {"frequency_cm-1": 279, "symmetry": "B2u", "allowed_in": "infrared", "gruneisen_parameter": 4.25, "slope_cm-1_per_GPa": 4.5, "kinetic_energy_and_motion": "N 54%, Ti 26%, Zr 20%"}, {"frequency_cm-1": 291, "symmetry": "B1u", "allowed_in": "infrared", "gruneisen_parameter": 2.65, "slope_cm-1_per_GPa": 2.9, "kinetic_energy_and_motion": "N 59%, Ti 27%"}, {"frequency_cm-1": 306, "symmetry": "B2u", "allowed_in": "infrared", "gruneisen_parameter": 1.94, "slope_cm-1_per_GPa": 2.3, "kinetic_energy_and_motion": "Ti 61%, N 24%"}, {"frequency_cm-1": 323, "symmetry": "Ag", "allowed_in": "Raman", "gruneisen_parameter": 2.15, "slope_cm-1_per_GPa": 2.6, "kinetic_energy_and_motion": "Ti 95%"}, {"frequency_cm-1": 405, "symmetry": "B1u", "allowed_in": "infrared", "gruneisen_parameter": 3.03, "slope_cm-1_per_GPa": 4.7, "kinetic_energy_and_motion": "N 67%, Ti 33%; stretches Ti–N"}, {"frequency_cm-1": 424, "symmetry": "B3g", "allowed_in": "Raman", "gruneisen_parameter": 1.13, "slope_cm-1_per_GPa": 1.8, "kinetic_energy_and_motion": "Ti 94%"}, {"frequency_cm-1": 431, "symmetry": "B1g", "allowed_in": "Raman", "gruneisen_parameter": 1.49, "slope_cm-1_per_GPa": 2.4, "kinetic_energy_and_motion": "N 96%; stretches Zr–N"}, {"frequency_cm-1": 440, "symmetry": "B2u", "allowed_in": "infrared", "gruneisen_parameter": 0.6, "slope_cm-1_per_GPa": 1.0, "kinetic_energy_and_motion": "N 79%"}, {"frequency_cm-1": 444, "symmetry": "Ag", "allowed_in": "Raman", "gruneisen_parameter": 1.59, "slope_cm-1_per_GPa": 2.7, "kinetic_energy_and_motion": "N 63%, Ti 22%, Zr 15%; stretches Zr–N"}, {"frequency_cm-1": 457, "symmetry": "B1u", "allowed_in": "infrared", "gruneisen_parameter": 1.59, "slope_cm-1_per_GPa": 2.8, "kinetic_energy_and_motion": "N 95%"}, {"frequency_cm-1": 462, "symmetry": "B3u", "allowed_in": "infrared", "gruneisen_parameter": 1.1, "slope_cm-1_per_GPa": 1.9, "kinetic_energy_and_motion": "N 99%; stretches Zr–N"}, {"frequency_cm-1": 471, "symmetry": "Ag", "allowed_in": "Raman", "gruneisen_parameter": 1.38, "slope_cm-1_per_GPa": 2.5, "kinetic_energy_and_motion": "Ti 66%, N 31%"}, {"frequency_cm-1": 473, "symmetry": "B2g", "allowed_in": "Raman", "gruneisen_parameter": 1.76, "slope_cm-1_per_GPa": 3.2, "kinetic_energy_and_motion": "N 100%; stretches Ti–N and Zr–N"}, {"frequency_cm-1": 480, "symmetry": "B3g", "allowed_in": "Raman", "gruneisen_parameter": 1.34, "slope_cm-1_per_GPa": 2.5, "kinetic_energy_and_motion": "N 95%; stretches Ti–N"}, {"frequency_cm-1": 496, "symmetry": "B1g", "allowed_in": "Raman", "gruneisen_parameter": 1.43, "slope_cm-1_per_GPa": 2.7, "kinetic_energy_and_motion": "N 99%; stretches Zr–N and Ti–N"}, {"frequency_cm-1": 501, "symmetry": "Au", "allowed_in": "neither Raman nor infrared", "gruneisen_parameter": 1.95, "slope_cm-1_per_GPa": 3.7, "kinetic_energy_and_motion": "N 100%; stretches Ti–N"}, {"frequency_cm-1": 508, "symmetry": "B3u", "allowed_in": "infrared", "gruneisen_parameter": 1.93, "slope_cm-1_per_GPa": 3.7, "kinetic_energy_and_motion": "N 100%; stretches Ti–N"}, {"frequency_cm-1": 561, "symmetry": "Ag", "allowed_in": "Raman", "gruneisen_parameter": 1.19, "slope_cm-1_per_GPa": 2.5, "kinetic_energy_and_motion": "N 99%"}, {"frequency_cm-1": 568, "symmetry": "B3g", "allowed_in": "Raman", "gruneisen_parameter": 1.53, "slope_cm-1_per_GPa": 3.3, "kinetic_energy_and_motion": "N 99%; stretches Ti–N and Zr–N"}, {"frequency_cm-1": 570, "symmetry": "B2u", "allowed_in": "infrared", "gruneisen_parameter": 1.44, "slope_cm-1_per_GPa": 3.1, "kinetic_energy_and_motion": "N 99%"}, {"frequency_cm-1": 586, "symmetry": "B1u", "allowed_in": "infrared", "gruneisen_parameter": 1.54, "slope_cm-1_per_GPa": 3.5, "kinetic_energy_and_motion": "N 99%; stretches Ti–N"}, {"frequency_cm-1": 660, "symmetry": "B2u", "allowed_in": "infrared", "gruneisen_parameter": 1.26, "slope_cm-1_per_GPa": 3.2, "kinetic_energy_and_motion": "N 83%, Ti 17%; stretches Ti–N"}, {"frequency_cm-1": 707, "symmetry": "Ag", "allowed_in": "Raman", "gruneisen_parameter": 1.2, "slope_cm-1_per_GPa": 3.2, "kinetic_energy_and_motion": "N 98%; stretches Zr–N and Ti–N"}, {"frequency_cm-1": 710, "symmetry": "B3g", "allowed_in": "Raman", "gruneisen_parameter": 1.54, "slope_cm-1_per_GPa": 4.2, "kinetic_energy_and_motion": "N 94%; stretches Ti–N"}, {"frequency_cm-1": 721, "symmetry": "B2u", "allowed_in": "infrared", "gruneisen_parameter": 1.06, "slope_cm-1_per_GPa": 2.9, "kinetic_energy_and_motion": "N 100%; stretches Ti–N"}, {"frequency_cm-1": 726, "symmetry": "B1u", "allowed_in": "infrared", "gruneisen_parameter": 1.31, "slope_cm-1_per_GPa": 3.6, "kinetic_energy_and_motion": "N 100%; stretches Ti–N"}], "bulk_modulus_GPa": 262, "percent_change_of_axes_for_1_percent_of_volume": {"a": 0.27, "b": 0.3, "c": 0.43}}, "ground_state": {"method": "r²SCAN", "program": "dft", "energy_above_hull_meV_per_atom": 12, "magnetic_order": "none"}, "notes_on_the_results": {"notes": ["If it's really a metal, free electrons largely hide the infrared lines.", "Its harmonic spectrum, by frozen waves, has a mode of 34i cm⁻¹ at the zone-boundary point q = (1, 0, 0) ≡ (0, 1, 0), so the crystal may distort at 0 K, and all of this is for the undistorted structure.", "The remaining notes are on the crystal's structure and ground state.", "The ground state's bands, in r²SCAN, touch or overlap only slightly, and that functional can close a real gap."]}, "run_times": {"this_property": ["r²SCAN relaxation in a fixed cell, 6 runs (14 atoms, 640 k-points): from 12 s (4 steps) to 39 s (5 steps) on 16 vCPUs, summing to 2.6 min.", "r²SCAN DFPT Γ-point phonons with their ground state, 3 runs (14 atoms, 640 k-points): 10 to 31 min each on 16 vCPUs, summing to 55 min.", "Together these used 15 vCPU-hours."]}}